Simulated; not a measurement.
{"formula": "BaAg2TeSe4", "space_group": "I222", "property": "plasma frequency and Fermi velocity", "method": {"name": "r²SCAN+rVV10", "program": "The DFT code and BoltzTraP2 26.3.1", "known_error": "In our tests on 28 metals, its plasma frequencies missed the measured ones by 13% in the median and were mostly too high, most of all in the magnets Fe and FeSn, at 1.7 and 2.6 times the measured."}, "notes": ["The remaining notes are on the crystal's structure and ground state.", "r²SCAN+rVV10 puts Cu's and Ag's filled d levels too high, so such a compound's gap is typically 0.6 to 1.1 eV too narrow, and can close."], "caution": "Some of these results are doubtful; see the notes after them.", "values": {"plasma_frequency_eV": null, "rms_fermi_velocity_1e5_m_per_s": null, "resistivity_times_mean_free_path_1e-16_ohm_m2": null}, "structure": {"cell": {"a": 7.12, "b": 7.593, "c": 8.395}, "sites": [["Ag", "4i", 0, 0, 0.321], ["Ba", "2b", 0.5, 0, 0], ["Te", "2d", 0, 0.5, 0], ["Se", "8k", 0.2152, 0.293, 0.1879]], "relaxed_in": "r²SCAN+rVV10", "starting_structure": "a calculated one from the Alexandria database"}, "ground_state": {"method": "r²SCAN+rVV10", "program": "dft", "energy_above_hull_meV_per_atom": 126, "magnetic_order": "none"}, "notes_on_the_results": {"notes": ["BoltzTraP2 interpolated the bands from 8000 irreducible k-points. The sums over the Fermi surface are at 300 K, without spin–orbit coupling. The plasma frequency is Drude's, unscreened. All electrons are taken to have one mean free path λ, which isn't calculated. Correlations that make electrons heavier are left out. The figures below failed a check, so they are only a guide, and aren't given as values.", "The plasma frequency is 0.49 eV along b, 0.21 along a and 0.13 along c, with a root mean square of 0.32. The root-mean-square velocity is 3.39 × 10⁵ m/s. On their own k-mesh, these sums have 0.009 states per eV and atom at the Fermi level.", "The resistivity times λ is 847 × 10⁻¹⁶ Ω m² along b, 3600 along a and 7100 along c, with a harmonic mean of 1900. A product of over 999 isn't given as a value, since it is only rough, and the k-mesh's noise can make it far too low.", "With under 0.02 states per eV and atom at the Fermi level the sums are unsure, since the k-meshes may miss or misjudge such small pockets of carriers. The valence and conduction bands overlap by next to nothing, if at all, so the number of carriers depends strongly on the temperature.", "A plasma frequency under 0.2 eV may be mostly the k-mesh's noise."]}, "run_times": {"this_property": ["r²SCAN+rVV10 single point with band energies, 16 runs (8 atoms, 108 k-points): from 11 s (bands at 64 k-points) to 73 s (bands at 1,372 k-points) on 16 vCPUs (AMD EPYC), summing to 11 min.", "BoltzTraP2, band interpolation and Boltzmann transport, 5 runs (8 atoms, 3 bands): from 2 s (64 irreducible k-points) to 47 s (2,744 irreducible k-points) on 4 vCPUs (AMD EPYC), summing to 63 s.", "BoltzTraP2, band interpolation and Boltzmann transport (8 atoms, 3 bands, 8,000 irreducible k-points): 4.5 min on 32 vCPUs (AMD EPYC).", "Together these used 5.4 vCPU-hours."]}}